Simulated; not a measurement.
{"formula": "Ba2MgMoO6", "space_group": "Fm-3m", "property": "doping limits", "method": {"name": "r²SCAN supercells of the charged native defects, at one k-point, corrected for their size, and set against HSE06's band edges", "program": "VASP 6.6.1, with our DFT code for the band edges and the permittivity, and pydefect 0.10.1 for the correction", "known_error": "Where two crystals' limits differed by 0.75 eV or more, the one with the lower value had reached the higher measured carrier density in 26 of 26 p-type pairs, mostly against three oxides, and 36 of 47 n-type ones, and in wide gaps the limits can be too hopeful by 0.7 eV or more."}, "notes": ["A limit is the Fermi level at which the first of these native defects costs nothing, and says nothing of whether a dopant dissolves or is shallow.", "Aligned by the mean electrostatic potential, HSE06's valence-band top lies 0.75 eV below r²SCAN's, and its conduction-band bottom 0.24 eV above r²SCAN's, whose gap is 2.47 eV with the supercell's settings. HSE06 can make a gap this wide too narrow, and both limits too hopeful. In our tests the limits were up to 0.7 eV too hopeful in main-group oxides and nitrides, and the gaps fell shortest in salts, while those of titanates and a tantalate were about right. The chemical potentials are bounded by the crystal's competing phases, calculated in our DFT code with r²SCAN at 0 K, and by O₂ at 1000 K and 1 bar, with free energies from CODATA and the NIST-JANAF tables. Any lower form of its own formula is ignored.", "The remaining notes are on the crystal's structure and ground state.", "The gap in r²SCAN is typically 20 to 30% too narrow, by our tests."], "caution": "Some of these results are doubtful; see the notes after them.", "values": {"host_band_gap_eV": 3.46, "p_type_limit_above_valence_band_eV": 1.54, "n_type_limit_below_conduction_band_eV": -0.77, "growth_for_these_limits": "the best for each doping", "are_only_lower_bounds": true}, "structure": {"cell": {"a": 8.098}, "sites": [["Ba", "8c", 0.25, 0.25, 0.25], ["Mg", "4a", 0, 0, 0], ["Mo", "4b", 0.5, 0.5, 0.5], ["O", "24e", 0.2618, 0, 0]], "relaxed_in": "r²SCAN", "starting_structure": "a calculated one from the Materials Cloud three-dimensional crystals database, as copied in the data set Massive Atomic Diversity"}, "ground_state": {"method": "r²SCAN", "program": "our DFT code", "energy_above_hull_meV_per_atom": 0, "magnetic_order": "none"}, "notes_on_the_results": {"notes": ["The limits are from vacancies of Ba, Mg, Mo and O; the vacancy of a whole MoO₆ ion; interstitial Ba, Mg, Mo and O; the antisites O on Ba, O on Mg, O on Mo, Ba on O, Mg on O, Mo on O, Mo on Ba, Mo on Mg and Mg on Mo. Net charges are in brackets, with any spin. With its electrons paired, each is taken at its usual charges, or, if it has none, at growing charges of both signs, up to one that is too great for it, and beyond 4 only as far as its ions' full charges lead. Unpaired electrons are tried where one of those states has a level for them. A listed state needn't be the defect's stable one anywhere in the gap, and at a high charge may include carriers that the host traps beside it. No molecular ion was calculated as an interstitial. The supercell has 60 atoms, and its images lie 9.9 Å apart. There, at one mean-value k-point, away from Γ, VASP relaxed 102 defect structures with PBEsol, and then, with r²SCAN, each defect's best at each charge that it held. A relaxation stops, often at its first step in the second functional, once it is predicted to gain under 4 meV more in the first or 8 meV in the second, and that gain is counted. One that runs out of steps may have up to 50 meV left. The size correction (after Kumagai and Oba) uses a static permittivity of 23.", "p-type limit: 1.54 eV, counted from the valence-band top into the gap. With the Fermi level there, Mo on Mg (4+) costs nothing. This is in the growth that favours p-type doping most, with chemical potentials, counted from the elements at 0 K, of −4.42 eV for Ba, −4.85 eV for Mg, −8.63 eV for Mo and −1.10 eV for O, in equilibrium with O₂ gas at 1000 K and 1 bar, solid MgO from the Materials Project and solid BaO from the Materials Project.", "In that growth, with the Fermi level at the valence-band top, the formation energies, in the order in which the donors would pin it, are −6.14 eV for Mo on Mg (4+), −2.03 eV for the O vacancy (2+), −4.30 eV for the MoO₆ vacancy (6+), −0.34 eV for Mo on O (8+), 0.10 eV for Mg on O (4+), 1.09 eV for Mo on O (7+, spin 1/2), 2.19 eV for interstitial Mo (6+), 0.87 eV for interstitial Mg (2+), 2.04 eV for Mo on Ba (4+), 2.08 eV for Ba on O (4+), 3.38 eV for Mo on O (6+), 3.29 eV for interstitial Mo (5+, spin 1/2), 2.55 eV for Mg on O (3+, spin 1/2), 5.11 eV for Mo on O (5+, spin 1/2), 3.25 eV for Mo on Ba (3+, spin 1/2), 4.57 eV for Ba on O (3+, spin 1/2), 3.12 eV for O on Mg (2+), 7.63 eV for Mo on O (4+), 5.94 eV for interstitial Ba (3+, spin 1/2), 5.47 eV for Mg on O (2+), 9.74 eV for Mo on O (3+, spin 1/2), 6.51 eV for interstitial Ba (2+), 3.89 eV for O on Mg (+, spin 1/2), 4.05 eV for interstitial Mg (+, spin 1/2), 5.10 eV for O on Ba (+, spin 1/2), 12.41 eV for Mo on O (2+), 7.32 eV for O on Mo (+, spin 3/2), 9.49 eV for interstitial Ba (+, spin 1/2) and 15.35 eV for Mo on O (+, spin 1/2). Mo on Mg (4+) has 6 O at 1.93 Å, where Mg had 6 O at 2.12 Å.", "n-type limit: −0.77 eV, counted from the conduction-band bottom into the gap, and so inside the band. Only with the Fermi level there would the Mg vacancy (2−) and Mg on Mo (4−) cost nothing. This is in the growth that favours n-type doping most, with chemical potentials, counted from the elements at 0 K, of −1.55 eV for Ba, −2.00 eV for Mg, 0.00 eV for Mo and −3.97 eV for O, in equilibrium with elemental Mo and solid BaO from the Materials Project.", "In that growth, with the Fermi level at the conduction-band bottom, the formation energies, in the order in which the acceptors would pin it, are 1.55 eV for the Mg vacancy (2−), 3.09 eV for Mg on Mo (4−), 4.35 eV for Mg on Mo (3−, spin 1/2), 9.07 eV for the Mo vacancy (6−), 3.05 eV for the Ba vacancy (2−), 9.90 eV for the Mo vacancy (5−, spin 1/2), 8.74 eV for O on Mg (4−), 9.81 eV for O on Ba (4−), 14.79 eV for O on Mo (6−), 5.39 eV for interstitial O (2−), 8.26 eV for O on Mg (3−, spin 1/2), 14.54 eV for O on Mo (5−, spin 1/2), 9.12 eV for O on Ba (3−, spin 1/2), 15.26 eV for O on Mo (4−), 7.80 eV for O on Mg (2−), 8.19 eV for O on Ba (2−), 9.59 eV for Mo on O (2−), 15.44 eV for O on Mo (3−, spin 1/2), 5.78 eV for interstitial O (−, spin 1/2), 17.10 eV for O on Mo (2−), 9.01 eV for O on Mg (−, spin 1/2), 9.14 eV for Mo on O (−, spin 1/2), 10.29 eV for O on Ba (−, spin 1/2) and 18.54 eV for O on Mo (−, spin 1/2). Where a defect costs more at a greater charge, by these energies it never takes that charge with the Fermi level in the gap. Around the Mg vacancy (2−), its 6 nearest O (at first 2.12 Å away) move about 0.1 Å outwards.", "O on Ba (2+), O on Mg (4+), O on Mg (3+) and O on Mo (2+) are left out, since each doesn't hold that charge here, and takes electrons from the valence band or from distant atoms. The O vacancy (+), Ba on O (2+), O on Mo (8−), O on Mo (7−), Ba on O (2−), Ba on O (−), Mg on O (2−), Mg on O (−), Mo on O (4−) and Mo on O (3−) are left out, since each doesn't hold that charge here, and gives electrons to the conduction band or to distant atoms. Whether a defect holds a charge was tested only in PBEsol or r²SCAN, so a state that is left out might be held with the Fermi level between r²SCAN's band edge and HSE06's. The n-type limit lies beyond r²SCAN's own band edge, so such a state could pin the Fermi level sooner. A hole or an electron in a wide orbital that is made of a band's own states is taken to move with that band's edge from r²SCAN to HSE06. The formation energies above include that change, which is 0.48 eV for Mo on O (2−) and 0.24 eV for Mo on O (−, spin 1/2). Far inside a band, a charge state that wasn't calculated can form first. So may one that the defect doesn't hold at the band's edge. Such a limit can therefore be too hopeful, by up to about 1 eV.", "A self-trapped electron in the perfect crystal, which isn't counted here, costs nothing with the Fermi level 0.27 eV below the conduction-band bottom, so by this method it pins the Fermi level there first."]}, "run_times": {"this_property": ["Our DFT code, r²SCAN single point (10 atoms, 4×4×4 k-mesh): 5 s on 4 vCPUs (AMD EPYC).", "Our DFT code, HSE06 single point (10 atoms, 4×4×4 k-mesh): 8 s on 16 vCPUs (AMD EPYC).", "Our DFT code, r²SCAN single point with band energies (10 atoms, 5×5×5 k-mesh, bands at 4 k-points): 6 s on 4 vCPUs (Intel Xeon).", "Our DFT code, r²SCAN DFPT Γ-point phonons, permittivity and Born charges with their ground state (10 atoms, 5×5×5 k-mesh, further k-points of its own for the field's response): 22 s on 16 vCPUs (Intel Xeon).", "pydefect, finite-size charge corrections, 159 runs: 1 to 4 s each on 4 vCPUs, summing to 5.5 min.", "Its runs, timed or not, include those on the perfect crystal, and any on an element, but not those behind its hull of competing phases."]}}